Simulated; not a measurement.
{"formula": "YS", "space_group": "Fm-3m", "property": "surface energy and work function", "of": {"face": "(1 1 1)", "termination": "half a plane of S, with Y at 1.60 Å beneath it as cut"}, "method": {"name": "r²SCAN on a slab", "program": "dft", "known_error": "In our r²SCAN tests, work functions were 0.2 eV too low on average and up to 0.7 (37 faces of 16 crystals), and five elements' mean surface energies within 21% of measurement; compounds' are untested."}, "notes": ["The surface stress is rough: in our test on one face of a metal, it went from 0.8 to 1.9 N/m with the mesh and the thickness.", "The cut leaves half of one plane on each side, and a face that ends in a whole plane can have very different values.", "The cut breaks 22.7 Y–S (2.76 Å) bonds per nm², for the two new faces together.", "The slab is bare and stoichiometric. A learned potential (PET-OMat) chose its cut and starting positions, from which r²SCAN relaxed it. A reconstruction may have been missed, and no other thickness was tried."], "values": {"surface_energy_J_per_m2": 1.17, "work_function_eV": 4.38, "tensile_surface_stress_averaged_over_directions_N_per_m": 1.0, "outer_atoms_move_out_from_slab_middle_A": {"S": -0.09}}, "structure": {"cell": {"a": 5.526}, "sites": [["Y", "4a", 0, 0, 0], ["S", "4b", 0.5, 0.5, 0.5]], "relaxed_in": "r²SCAN", "starting_structure": "a measured one from the Crystallography Open Database", "slab": {"atoms": 20, "thickness_A": 16.0, "surface_cell": {"a": 3.91, "b": 6.77, "gamma": 90.0}}}, "ground_state": {"method": "r²SCAN", "program": "dft", "energy_above_hull_meV_per_atom": 0, "magnetic_order": "none"}, "notes_on_the_results": {"notes": ["Another cut of this face gives 1.24 J/m², as the mean of its two sides."]}, "run_times": {"this_property": ["The learned potential PET-OMat, first guess at the structure, which DFT may not use (2 atoms): 7 s on 4 vCPUs (AMD EPYC).", "The learned potential PET-OMat, screening and relaxations of candidate slabs, 3 runs (at most 112 atoms): from 18 s (1 face) to 42 s (7 faces) on 16 vCPUs, summing to 88 s.", "r²SCAN relaxation in a fixed cell, 5 runs (cell with vacuum, 5 steps): from 8 s (12 atoms, 100 k-points) to 53 s (32 atoms, 35 k-points) on 16 vCPUs, summing to 1.8 min.", "r²SCAN single point, 7 runs: from 16 s (2 atoms, 4,116 k-points) to 54 s (4 atoms, 2,380 k-points) on 4 vCPUs (AMD EPYC), summing to 3.6 min.", "r²SCAN single point, 3 runs (cell with vacuum): from 24 s (20 atoms, 112 k-points) to 68 s (32 atoms, 70 k-points) on 16 vCPUs (AMD EPYC), summing to 1.9 min.", "Together these used 98 vCPU-minutes.", "These runs were for 5 cuts of its faces together."]}}